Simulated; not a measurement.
{"formula": "Cs5IrO6", "space_group": "C2/m", "property": "electric field gradients and quadrupole couplings", "method": {"name": "r²SCAN", "program": "dft", "known_error": "These runs use the DFT code's usual PAW data, as the ground state did."}, "notes": ["The gradients are for atoms at rest. Vzz is the tensor's principal value of largest size. A coupling is the size of eQVzz/h, for the isotope's tabulated quadrupole moment Q (Stone, IAEA, INDC(NDS)-0833, 2021). A site's number counts its element's sites in the structure's order.", "Spin–orbit coupling is left out, which can move the gradients at and beside Ir. In our tests it moved some heavy elements' by next to nothing, and Bi's in Bi₂Se₃ by over half.", "The gradients are those of the magnetic state, whose order, uneven filling of the orbitals or slight distortion can give a site a gradient or an asymmetry that the structure's symmetry forbids. Where it makes a site's atoms differ, the largest is given. An NQR line leaves out the hyperfine field of that order, which would split it.", "The gradient at Ir depends on how its open d shell is filled, which spin–orbit coupling, left out here, can change. In our tests on four salts of Fe with nearly degenerate d orbitals, the splittings were mostly 1.6 to 3 times too large.", "The remaining notes are on the crystal's structure and ground state.", "Without a U, r²SCAN can turn an insulating oxide or halide with moments into a metal.", "The magnetic orders were compared without spin–orbit coupling, which is strong on Ir, and can change which is lowest.", "r²SCAN can give a metal moments that are too large, or that the real one lacks, and can choose the wrong order."], "caution": "Some of these results are doubtful; see the notes after them.", "structure": {"cell": {"a": 6.99, "b": 12.01, "c": 6.738, "beta": 111.21}, "sites": [["Cs", "2a", 0, 0, 0], ["Cs", "4g", 0, 0.3371, 0], ["Cs", "4h", 0, 0.1684, 0.5], ["Ir", "2d", 0, 0.5, 0.5], ["O", "4i", 0.3343, 0, 0.6794], ["O", "8j", 0.1731, 0.3876, 0.6772]], "relaxed_in": "r²SCAN", "starting_structure": "a calculated one from the Alexandria database"}, "values": {"sites": {"Cs1": {"Vzz_1e21_V_per_m2": -26.1, "asymmetry": 0.36, "isotope": "133Cs", "quadrupole_coupling_size_MHz": 2.16, "highest_NQR_line_MHz": 0.457}, "Cs2": {"Vzz_1e21_V_per_m2": -16.9, "asymmetry": 0.48, "isotope": "133Cs", "quadrupole_coupling_size_MHz": 1.4, "highest_NQR_line_MHz": 0.293}, "Cs3": {"Vzz_1e21_V_per_m2": 19.3, "asymmetry": 0.05, "isotope": "133Cs", "quadrupole_coupling_size_MHz": 1.6, "highest_NQR_line_MHz": 0.342}, "Ir": {"Vzz_1e21_V_per_m2": -14.9, "asymmetry": 0.33, "Vzz_axis": "towards a neighbouring O", "isotope": "191Ir", "quadrupole_coupling_size_MHz": 294, "highest_NQR_line_MHz": 150}, "O1": {"Vzz_1e21_V_per_m2": 8.35, "asymmetry": 0.07, "isotope": "17O", "quadrupole_coupling_size_MHz": 5.17, "highest_NQR_line_MHz": 1.55}, "O2": {"Vzz_1e21_V_per_m2": 6.4, "asymmetry": 0.82, "isotope": "17O", "quadrupole_coupling_size_MHz": 3.96, "highest_NQR_line_MHz": 1.08}}}, "ground_state": {"method": "r²SCAN", "program": "dft", "energy_above_hull_meV_per_atom": 17, "magnetic_order": "ferromagnetic", "kind_of_order_is_decided_in_this_method": false}, "notes_on_the_results": {"notes": ["By Löwdin's projections in the DFT code, Ir's d orbitals hold 6.47 electrons, and dxy + dx²−y² − (dxz + dyz)/2 − dz² is −0.22, with z along the axis of Vzz. These counts move charge from anions to cations, so they compare only between sites with like neighbours, and to about 0.03 electron. A positive imbalance makes Vzz more positive, but uneven p orbitals, which aren't counted, often outweigh it.", "The gradient at Ir is less sure than the known error says.", "At Cs1, Cs2, Cs3, O1 and O2, a coarser mesh of k-points may change the gradient by up to a quarter, or by 0.04 × 10²¹ V/m² where it is small.", "Where the asymmetry is near 1, Vzz's sign and axis say little.", "The remaining notes are on the crystal's structure and ground state.", "The magnetic order is undecided, since the lowest states are too close to rank with confidence."]}, "run_times": {"this_property": ["r²SCAN single point with electric field gradients (12 atoms, 810 k-points, spin-polarised): 76 s on 16 vCPUs (Intel Xeon).", "r²SCAN single point with electric field gradients on a coarser k-mesh as a check (12 atoms, 336 k-points, spin-polarised): 90 s on 4 vCPUs (Intel Xeon).", "r²SCAN single point (12 atoms, 384 k-points, spin-polarised): 89 s on 16 vCPUs (Intel Xeon).", "Together these used 50 vCPU-minutes."]}}